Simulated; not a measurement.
{"formula": "C26H32N4NiO4P2S4", "space_group": "P-1", "property": "magnetic ground state among collinear orders", "method": {"name": "r²SCAN+rVV10", "program": "dft", "known_error": "On insulators without a U in our tests, it told rightly whether a magnet has a net moment or is an antiferromagnet in 124 of 135, missed measured ordered moments by 0.4 μB on average, and gave an order to 9 of 22 that really have none. Its competing phases and elements may have used any of our builds. Put on one zero, their energies agreed within 0.13 meV per atom in nine of ten, but about one magnetic run in fifty ended in another state."}, "notes": ["The moments are spins alone, and a site's is that within a sphere whose radius is about 0.4 of its atom's shortest bond.", "A label such as N1 counts that element's sites, in the structure's order.", "Without a U, the gap in r²SCAN+rVV10 of a compound with moments on an open d shell can be several times too narrow."], "caution": "Some of these results are doubtful; see the notes after them.", "values": {"magnetic_order": "ferromagnetic", "kind_of_order_is_decided_in_this_method": false, "net_moment_μB_per_formula_unit": 2.0, "magnetisation_T": 0.031, "site_moments_μB": {"N1": 0.03, "Ni": 1.49, "S1": 0.05, "S2": 0.04}, "list_of_orders": [{"order": "spins opposed in all of the Ni–Ni pairs at 8.14 Å, all at 10.13 Å and all at 10.84 Å", "energy_meV_per_magnetic_atom": -0.1}, {"order": "spins opposed in all of the Ni–Ni pairs at 8.14 Å, none at 10.13 Å and none at 10.84 Å", "energy_meV_per_magnetic_atom": -0.1}, {"order": "spins opposed in all of the Ni–Ni pairs at 8.14 Å, all at 10.13 Å and none at 10.84 Å", "energy_meV_per_magnetic_atom": -0.1}, {"order": "spins opposed in all of the Ni–Ni pairs at 8.14 Å, none at 10.13 Å and all at 10.84 Å", "energy_meV_per_magnetic_atom": -0.1}, {"order": "parallel spins", "energy_meV_per_magnetic_atom": 0}]}, "structure": {"cell": {"a": 8.142, "b": 10.134, "c": 10.84, "alpha": 63.61, "beta": 84.86, "gamma": 72.06}, "sites": [["N", "2i", 0.0577, 0.1216, 0.0927], ["N", "2i", 0.178, 0.3951, 0.2447], ["H", "2i", 0.0413, 0.8997, 0.3941], ["H", "2i", 0.1253, 0.551, 0.8721], ["H", "2i", 0.0977, 0.1078, 0.4668], ["H", "2i", 0.0961, 0.5003, 0.2273], ["H", "2i", 0.1443, 0.4668, 0.5003], ["H", "2i", 0.1841, 0.718, 0.9613], ["H", "2i", 0.1642, 0.9584, 0.6392], ["H", "2i", 0.2696, 0.6718, 0.4505], ["H", "2i", 0.2986, 0.3698, 0.2825], ["H", "2i", 0.3069, -0.0229, 0.1566], ["H", "2i", 0.3028, 0.8693, 0.4853], ["H", "2i", 0.3908, 0.1312, 0.2479], ["H", "2i", 0.3946, 0.2157, 0.9068], ["H", "2i", 0.4771, 0.5743, 0.1435], ["H", "2i", 0.487, 0.1207, 0.4933], ["H", "2i", 0.4856, 0.7757, 0.4182], ["Ni", "1a", 0, 0, 0], ["C", "2i", 0.0257, 0.655, 0.8632], ["C", "2i", 0.0585, 0.748, 0.9133], ["C", "2i", 0.0927, 0.0793, 0.5763], ["C", "2i", 0.1392, 0.3057, 0.197], ["C", "2i", 0.2138, 0.0819, 0.1529], ["C", "2i", 0.2237, 0.4578, 0.5805], ["C", "2i", 0.2572, 0.328, 0.7083], ["C", "2i", 0.2599, 0.1677, 0.2055], ["C", "2i", 0.2956, 0.5751, 0.5518], ["C", "2i", 0.3657, 0.317, 0.8078], ["C", "2i", 0.402, 0.5636, 0.6523], ["C", "2i", 0.438, 0.4338, 0.7802], ["C", "2i", 0.4407, 0.8074, 0.5021], ["P", "2i", 0.1578, 0.1802, 0.7446], ["O", "2i", 0.1701, 0.1784, 0.596], ["O", "2i", 0.4761, 0.6741, 0.6325], ["S", "2i", 0.0918, 0.7583, 0.2136], ["S", "2i", 0.2879, 0.9787, 0.8939]], "relaxed_in": "r²SCAN+rVV10", "starting_structure": "a measured one from the Crystallography Open Database"}, "ground_state": {"method": "r²SCAN+rVV10", "program": "dft", "energy_above_hull_meV_per_atom": 200}, "notes_on_the_results": {"notes": ["By their coarse meshes of k-points, the list's energies can be several meV off.", "Its volume ends 6% smaller than in the measured structure from which it began. The calculation leaves out thermal and zero-point expansion.", "The magnetic order is undecided, since the lowest states are too close to rank with confidence. One of them has opposed spins and no net moment, and the values are for another. The spins lie 8.1 Å or more apart and hardly couple, so they would be paramagnetic at all but the lowest temperatures.", "No state is clearly lower than this one, of those found from nine collinear starts. The list's distances and energies, per Ni, are from rougher runs with fewer k-points, on the structure relaxed from parallel spins. With the full k-points, and relaxed only where that promised a gain, the best other state lies 0.1 meV per Ni lower. That is so slight that parallel spins are shown by convention. The list leaves out further states, from 0.0 up.", "Other spin states of Ni were relaxed from the one that is given, of a net 2 μB per Ni, with any net moment held. They kept its symmetry, so another distortion could lower them. The state without spin polarisation lies 561 meV per Ni higher."]}}